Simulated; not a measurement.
{"formula": "Ca2PdAuAl4", "space_group": "Amm2", "property": "surface energy and work function", "of": {"face": "(1 0 0)", "termination": "half a plane of CaAu, with Al at 1.43 Å beneath it as cut"}, "method": {"name": "r²SCAN on a slab", "program": "dft", "known_error": "In our r²SCAN tests, work functions were 0.2 eV too low on average and up to 0.7 (37 faces of 16 crystals), and five elements' mean surface energies within 21% of measurement; compounds' are untested."}, "notes": ["The surface stress is rough: in our test on one face of a metal, it went from 0.8 to 1.9 N/m with the mesh and the thickness.", "The cut leaves half of one plane on each side, and a face that ends in a whole plane can have very different values.", "The cut breaks 22.4 Ca–Al (3.24 to 3.44 Å), 13.5 Au–Al (2.61 to 2.65 Å), 4.5 Al–Al (2.86 Å) and 4.5 Ca–Au (3.13 Å) bonds per nm², for the two new faces together.", "The slab is bare and stoichiometric. A learned potential (PET-OMat) chose its cut and starting positions, from which r²SCAN relaxed it. A reconstruction may have been missed, and no other thickness was tried.", "The values leave out spin–orbit coupling."], "values": {"surface_energy_J_per_m2": 1.38, "work_function_eV": 3.12, "tensile_surface_stress_averaged_over_directions_N_per_m": 1.2, "outer_atoms_move_out_from_slab_middle_A": {"Ca": -0.06, "Au": -0.53}}, "structure": {"cell": {"a": 7.216, "b": 4.262, "c": 10.458}, "sites": [["Ca", "2a", 0, 0, 0], ["Ca", "2b", 0.5, 0, 0.1233], ["Pd", "2a", 0, 0, 0.2766], ["Au", "2b", 0.5, 0, 0.8429], ["Al", "4c", 0.1896, 0, 0.7152], ["Al", "4c", 0.3021, 0, 0.4048]], "relaxed_in": "r²SCAN", "starting_structure": "a calculated one from the Open Quantum Materials Database", "slab": {"atoms": 32, "thickness_A": 14.4, "surface_cell": {"a": 5.65, "b": 8.26, "gamma": 72.9}}}, "ground_state": {"method": "r²SCAN", "program": "dft", "energy_above_hull_meV_per_atom": 23, "magnetic_order": "none"}, "notes_on_the_results": {"notes": ["Another cut of this face gives 1.34 J/m², as the mean of its two sides.", "Another cut of this face gives 1.31 J/m², as the mean of its two sides."]}, "run_times": {"this_property": ["The learned potential PET-OMat, first guess at the structure, which DFT may not use (8 atoms): 7 s on 4 vCPUs (AMD EPYC).", "The learned potential PET-OMat, screening and relaxations of candidate slabs, 3 runs (at most 112 atoms): from 19 s (1 face) to 2.9 min (14 faces) on 16 vCPUs, summing to 3.7 min.", "r²SCAN relaxation in a fixed cell, 5 runs (cell with vacuum): from 18 s (24 atoms, 45 k-points, 5 steps) to 1.9 min (32 atoms, 35 k-points, 6 steps) on 16 vCPUs, summing to 4.8 min.", "r²SCAN single point, 10 runs: from 15 s (8 atoms, 1,521 k-points) to 2.1 min (32 atoms, 70 k-points, cell with vacuum) on 16 vCPUs, summing to 9.3 min.", "Together these used 4.8 vCPU-hours.", "These runs were for 5 cuts of its faces together."]}}